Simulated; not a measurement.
{"formula": "La3MnAl3Si2", "space_group": "P-62m", "property": "magnetic ground state among collinear orders", "method": {"name": "r²SCAN", "program": "dft", "known_error": "On metals of V to Ni other than oxides and halides in our tests, it told rightly whether a magnet has a net moment or is an antiferromagnet in 82 of 96, made strong magnets' net moments 14% too large on average, and gave moments to 13 of 22 that have no magnetic order. Its competing phases and elements may have used any of our builds. Put on one zero, their energies agreed within 0.13 meV per atom in nine of ten, but about one magnetic run in fifty ended in another state."}, "notes": ["The moments are spins alone, and a site's is that within a sphere whose radius is about 0.4 of its atom's shortest bond.", "Plain r²SCAN's moments in the antiferromagnetic metals that we tested were about right where the measured ones are large, but 1 to 2 μB too high where those are about 2 μB or less. Plain r²SCAN also gives moments, small or large, to many metals that have no magnetic order."], "caution": "Some of these results are doubtful; see the notes after them.", "structure": {"cell": {"a": 7.221, "c": 4.452}, "sites": [["La", "3f", 0.4107, 0, 0], ["Mn", "1a", 0, 0, 0], ["Al", "3g", 0.767, 0, 0.5], ["Si", "2d", "1/3", "2/3", 0.5]], "relaxed_in": "r²SCAN", "starting_structure": "a calculated one from the Alexandria database"}, "values": {"magnetic_order": "antiferromagnetic", "kind_of_order_is_decided_in_this_method": true, "net_moment_μB_per_formula_unit": 0.0, "site_moments_μB": {"Mn": [3.64, -3.64]}, "list_of_orders": [{"order": "the ground state's order (spins opposed in all of the Mn–Mn pairs at 4.47 Å and none at 7.20 Å)", "energy_meV_per_magnetic_atom": -134}, {"order": "spins opposed in all of the Mn–Mn pairs at 4.47 Å and 2/3 at 7.20 Å", "energy_meV_per_magnetic_atom": -96}, {"order": "parallel spins", "energy_meV_per_magnetic_atom": 0}, {"order": "spins opposed in none of the Mn–Mn pairs at 4.47 Å and 2/3 at 7.20 Å", "energy_meV_per_magnetic_atom": 10.1}]}, "ground_state": {"method": "r²SCAN", "program": "dft", "energy_above_hull_meV_per_atom": 47}, "notes_on_the_results": {"notes": ["By their coarse meshes of k-points, the list's energies can be several meV off.", "Spins are opposed in all of the Mn–Mn pairs at 4.45 Å. The spins form alternating (001) layers, 4.5 Å apart.", "This is the lowest state found from four collinear starts. The list's distances and energies, per Mn, are from rougher runs with fewer k-points, on the structure relaxed from parallel spins. With the two compared states relaxed and with the full k-points, this state lies 136 meV per Mn below parallel spins."]}}